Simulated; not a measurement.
{"formula": "PbSe2", "space_group": "I4/mcm", "property": "core-level shift in X-ray photoemission", "of": {"line": "Pb 4f", "reference": "lead, in space group 225"}, "method": {"name": "r²SCAN without spin–orbit coupling, with a core electron taken out of one atom in a supercell of 48 atoms, and the valence electrons relaxed (ΔSCF). Our own script subtracts the reference crystal's result", "program": "VASP 6.6.1", "known_error": "In our tests on 43 lines of metals it missed the measured shifts by 0.3 eV on average, and Pd's and Pt's in intermetallics were about 0.6 too high."}, "notes": ["A positive shift is a higher binding energy than the reference's. The initial-state part is from the level's depth in the ground state, and the screening part is positive where the hole is screened less well than in the reference. Satellites, vibrations and surfaces are left out.", "The level's depth is from the crystal's own cell, and the screening part from two runs of the supercell with the same settings, with the hole and without. There the hole's atom is a species of its own, and the others may have softer PAW files.", "The reference was calculated at its measured structure."], "caution": "Some of these results are doubtful; see the notes after them.", "values": {"binding_energy_from_the_fermi_level_eV": 137.59, "binding_energy_shift_eV": 0.69, "initial_state_part_eV": 0.14, "screening_part_eV": 0.55, "counted_from": "the Fermi level", "reference_counted_from": "the Fermi level"}, "structure": {"cell": {"a": 6.445, "c": 7.728}, "sites": [["Pb", "4a", 0, 0, 0.25], ["Se", "8h", 0.1303, 0.6303, 0]], "relaxed_in": "r²SCAN+rVV10", "starting_structure": "a calculated one from the Materials Project"}, "ground_state": {"method": "r²SCAN+rVV10", "program": "our DFT code", "energy_above_hull_meV_per_atom": 31, "magnetic_order": "none"}, "notes_on_the_results": {"notes": ["The crystal has too few states at the Fermi level to take the hole's electron, so the supercell is left charged, with no correction for that. The energies may be too low by 0.1 to 0.3 eV.", "The remaining notes are on the crystal's structure and ground state.", "The ground state's bands, in r²SCAN+rVV10, touch or overlap only slightly, and that functional can close a real gap."]}, "run_times": {"this_property": ["VASP, r²SCAN ground state with its core levels, 2 runs: 14 s (1 atom, 19×19×19 k-mesh) and 36 s (6 atoms, 576 k-points) on 16 vCPUs (AMD EPYC).", "VASP, r²SCAN ΔSCF core-level binding energy from a ground state and a core-hole run, 3 runs: from 1.8 min (27 atoms, 3×3×3 k-mesh) to 5.7 min (48 atoms, 16 k-points) on 16 vCPUs, summing to 13 min.", "Together these used 3.6 vCPU-hours.", "Its runs, timed or not, include those on its reference."]}}